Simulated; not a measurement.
{"material": "TiGe₂ on InGaAs₂(001)", "family": "semiconductors under one contact", "design": {"semiconductor": "InGaAs2", "face": "(001)", "contact": "TiGe2"}, "name": "TiGe₂ on InGaAs₂(001)", "semiconductor": "InGaAs2", "semiconductor_face": "(001)", "contact": "TiGe2", "contact_structure": "C54", "contact_space_group": "Fddd", "spin": "none, so any magnetic order is left out", "terminating_element": null, "segregated_element": null, "method": "Periodic cells of alternating semiconductor and contact, each with two interfaces and its own orientation of the contact, which takes the strain. The learned potential PET-MAD chose each cell's endings and arrangement. Our DFT code then relaxed all but the semiconductor's middle in r²SCAN (PAW, 480 eV). A barrier joins r²SCAN's Fermi level to the bulk's HSE06 band edges through the electrostatic potential in that middle, with spin–orbit coupling in the valence edge. It and the interface energy are means of the cell's two interfaces. The interface energy is against the bulk semiconductor and the strained contact, whose strain energy is the learned potential's, at the chemical potentials given, which are in the middle of any range that is left free, and against the pure element for any added atoms. That with no reservoir has each cell at the potentials that favour it least, of those that the two crystals allow with the difference between the two mixed elements held as given. A relaxation has settled once its forces are under 0.12 eV/Å and the next step promises under 0.03 eV, or once they are under 0.35 eV/Å and two steps have gained under 0.03 eV.", "check_against_measurements": {"summary": "The calculated electron barriers were compared with 84 published values, for cleanly laid metals and a few silicides on 16 semiconductors, and their difference between two semiconductors under one contact was 0.42 eV off (root mean square), or 0.38 eV without two partly finished cases. Diamond, SiC, GaN and ZnO were then set aside, as their barriers had been 0.6 to 1.2 eV off in separate checks of changing the contact, and on the other eleven it was 0.30 eV off, against 0.58 eV for predicting none, with barriers that were 0.16 eV too low on average, and nearly 0.4 eV on ZnS, ZnTe and CdTe. The difference between two contacts on one III–V crystal was worse than predicting none, and so was that between two nitrides or other such compounds on Si or Ge. On Ge, counting a later comparison, six of the seven contacts that were calculated under 0.35 eV measure 0.49 to 0.60. The ordered alloys, InAs, GaSb, AlSb, AlP, BP, BAs, BeTe, CdSe, the polar faces of CdS, compound contacts on any of these but Si and Ge, hole barriers, interface energies and the effect of changing the face are unchecked.", "properties": {"electron barrier": {"bar": "missed, with an error in a change of 0.42 eV, against a bar of 0.40 and 1.50 for predicting no change, once two partly finished cases are counted", "least_change_taken_as_resolved": "0.45 eV"}}, "failed": {"a barrier's change between two contacts on one III–V crystal": "an error in a change of 0.22 eV, against a bar of 0.40 and 0.17 for predicting no change", "a barrier's change between two nitrides or other such compounds on Si or Ge": "an error in a change of 0.36 eV, against a bar of 0.40 and 0.26 for predicting no change"}}, "notes": ["arsenic's chemical potential is against its layers as r²SCAN relaxed them, which lie much further apart than in grey arsenic", "every interface is clean and at 0 K; the search lets the outer 3 to 4 Å of each crystal mix, which for a reactive metal can take up most or all of the contact, as that may be only 11 Å thick", "the search is short and can miss the lowest arrangement, and the barriers have no image lowering or band bending", "the k-mesh is shifted to leave out the zone's centre, so states at a band's very edge aren't sampled; a negative barrier means that the Fermi level lies in the band, and its size is rough", "VASP supplied the band edges' small steps from the k-mesh to the true extrema, and the spin–orbit shift", "the two mixed elements' chemical potentials differ as the energies of formation of InAs and GaAs do, or as nearly as the contact allows", "InGaAs₂ is an ordered crystal, which stands for the alloy with equal parts"], "caution": "Some of these results are doubtful; see the notes after them.", "electron_barrier_eV": -0.17, "hole_barrier_eV": 0.69, "hse06_band_gap_eV": 0.52, "interface_energy_J_per_m2": 0.99, "interface_energy_with_no_reservoir_J_per_m2": 1.41, "values_are": "means over the cells", "cells_without_a_result": 0, "barrier_standard_error_eV": 0.08, "barrier_standard_error_is": "from these cells' scatter", "chemical_potentials_against_the_elements_eV": {"In": -0.36, "Ga": -0.49, "As": -0.36, "Ti": -0.6, "Ge": -0.3}, "cells": [{"contact_face": "(111)", "contact_strains_percent": [4.7, 1.4], "area_angstrom2": 103.5, "formula": "As53Ga24Ge55In24Ti35", "electron_barrier_eV": -0.05, "hole_barrier_eV": 0.57, "interface_energy_J_per_m2": 0.79, "rough_electron_barriers_at_the_semiconductors_upper_and_lower_faces_from_the_field_in_its_middle_eV": [-0.24, 0.15], "k_mesh": [4, 2, 1], "largest_force_eV_per_angstrom": 0.042, "relaxation_settled": true, "thickest_mixed_layer_angstrom": 1.1, "contact_atoms": 90, "contact_atoms_over_3.6_angstrom_from_the_semiconductors": 54, "structure_from_the_learned_potential": {"lattice_angstrom": [[8.308, 0.0, 0.0], [0.0, 12.462, 0.0], [2.361, 5.243, 39.391]], "species": ["Ge", "Ge", "Ge", "Ge", "Ge", "Ge", "Ge", "Ge", "Ge", "Ge", "Ge", "Ti", "Ti", "Ge", "Ti", "Ti", "Ti", "Ti", "Ti", "Ti", "Ge", "Ge", "Ge", "As", "Ti", "As", "As", "As", "As", "As", "In", "In", "In", "In", "In", "In", "As", "As", "As", "As", "As", "As", "Ga", "Ga", "Ga", "Ga", "Ga", "Ga", "As", "As", "As", "As", "As", "As", "In", "In", "In", "In", "In", "In", "As", "As", "As", "As", "As", "As", "Ga", "Ga", "Ga", "Ga", "Ga", "Ga", "As", "As", "As", "As", "As", "As", "In", "In", "In", "In", "In", "In", "As", "As", "As", "As", "As", "As", "Ga", "Ga", "Ga", "Ga", "Ga", "Ga", "As", "As", "As", "As", "As", "As", "In", "In", "In", "In", "In", "In", "As", "As", "As", "As", "As", "As", "Ga", "Ga", "Ga", "Ga", "Ga", "Ga", "Ti", "As", "As", "As", "As", "Ge", "Ti", "As", "Ge", "Ge", "Ti", "Ti", "Ti", "Ge", "Ti", "Ti", "Ti", "Ge", "Ti", "Ti", "Ge", "Ge", "Ge", "Ge", "Ge", "Ge", "Ge", "Ge", "Ge", "Ge", "Ge", "Ge", "Ge", "Ge", "Ge", "Ti", "Ti", "Ti", "Ti", "Ti", "Ti", "Ti", "Ti", "Ge", "Ge", "Ge", "Ge", "Ge", "Ge", "Ge", "Ge", "Ge", "Ge", "Ge", "Ge", "Ge", "Ge", "Ge", "Ge", "Ti", "Ti", "Ti", "Ti", "Ti", "Ti", "Ti", "Ti", "Ge", "Ge", "Ge", "Ge"], "cartesian_positions_angstrom": [[6.503, 10.289, -16.044], [2.326, 0.98, -16.032], [6.601, 4.023, -16.02], [2.343, 7.141, -15.944], [4.88, 1.94, -15.74], [0.736, 11.285, -15.676], [4.891, 8.145, -15.648], [0.8, 4.923, -15.525], [4.207, 5.048, -14.746], [8.268, 8.149, -14.625], [8.274, 2.138, -14.427], [6.45, -0.025, -14.524], [6.582, 6.178, -14.474], [4.058, 11.231, -14.377], [2.531, 3.013, -14.413], [2.398, 9.188, -14.37], [5.826, 9.333, -13.551], [1.39, 0.038, -13.475], [5.885, 2.834, -13.507], [1.56, 6.033, -13.323], [3.96, 1.032, -13.164], [8.191, 10.373, -13.182], [3.834, 7.473, -13.003], [7.64, 4.577, -12.754], [4.824, 5.035, -12.26], [7.332, 0.643, -12.249], [6.082, 7.353, -12.067], [2.543, 3.978, -11.874], [1.494, 8.356, -11.892], [2.662, -0.028, -11.344], [6.246, 10.54, -10.819], [5.947, 2.547, -10.564], [2.135, 6.191, -10.264], [6.386, 5.652, -9.951], [2.189, 10.175, -9.995], [1.962, 2.129, -10.023], [4.412, 10.334, -8.692], [4.183, 6.209, -8.601], [8.182, 10.432, -8.816], [8.041, 2.172, -8.74], [4.166, 2.085, -8.606], [0.136, 6.224, -8.55], [-0.08, 0.03, -7.383], [8.324, 4.111, -7.23], [8.314, 8.417, -7.326], [4.143, 12.424, -7.305], [4.141, 4.119, -7.237], [4.232, 8.335, -7.266], [6.213, -0.004, -5.927], [6.232, 4.166, -5.9], [6.284, 8.3, -5.907], [2.026, 12.462, -5.98], [2.08, 4.139, -5.887], [2.101, 8.327, -5.954], [6.231, 10.385, -4.323], [6.231, 2.077, -4.323], [6.231, 6.231, -4.323], [2.077, 10.385, -4.323], [2.077, 2.077, -4.323], [2.077, 6.231, -4.323], [0.0, 10.385, -2.726], [8.308, 2.077, -2.726], [8.308, 6.231, -2.726], [4.154, 10.385, -2.726], [4.154, 2.077, -2.726], [4.154, 6.231, -2.726], [0.0, 0.0, -1.363], [8.308, 4.154, -1.363], [8.308, 8.308, -1.363], [4.154, 12.462, -1.363], [4.154, 4.154, -1.363], [4.154, 8.308, -1.363], [6.231, 0.0, 0.0], [6.231, 4.154, 0.0], [6.231, 8.308, 0.0], [2.077, 12.462, 0.0], [2.077, 4.154, 0.0], [2.077, 8.308, 0.0], [6.231, 10.385, 1.597], [6.231, 2.077, 1.597], [6.231, 6.231, 1.597], [2.077, 10.385, 1.597], [2.077, 2.077, 1.597], [2.077, 6.231, 1.597], [0.0, 10.385, 3.195], [8.308, 2.077, 3.195], [8.308, 6.231, 3.195], [4.154, 10.385, 3.195], [4.154, 2.077, 3.195], [4.154, 6.231, 3.195], [0.0, 0.0, 4.557], [8.308, 4.154, 4.557], [8.308, 8.308, 4.557], [4.154, 12.462, 4.557], [4.154, 4.154, 4.557], [4.154, 8.308, 4.557], [6.226, -0.091, 5.95], [6.235, 4.15, 5.89], [6.246, 8.285, 5.965], [2.073, 12.466, 5.93], [2.075, 4.224, 5.944], [2.073, 8.284, 5.943], [6.193, 2.047, 7.404], [2.014, 2.115, 7.46], [6.313, 6.18, 7.519], [2.028, 10.374, 7.502], [2.079, 6.271, 7.627], [6.299, 10.318, 7.634], [8.222, 2.007, 8.992], [4.129, 2.201, 9.003], [4.272, 6.411, 9.138], [4.081, 10.309, 9.215], [-0.006, 6.263, 9.228], [0.094, 10.343, 9.36], [4.118, 0.083, 10.257], [8.174, 4.054, 10.287], [4.25, 4.364, 10.362], [8.164, 0.099, 10.543], [5.031, 8.234, 10.824], [7.958, 8.228, 10.893], [2.267, 9.981, 11.319], [2.003, 3.768, 11.6], [2.063, 0.353, 11.781], [6.231, 4.01, 11.896], [2.286, 7.519, 11.914], [6.018, 0.213, 11.926], [4.045, 2.258, 11.993], [4.854, 10.47, 12.453], [0.269, 10.151, 13.112], [4.491, 7.061, 13.202], [6.599, 8.487, 13.326], [2.584, 5.352, 13.443], [6.769, 2.06, 13.567], [0.232, 4.052, 13.627], [2.621, 11.223, 13.672], [1.866, 1.966, 14.148], [5.968, 5.109, 14.361], [8.308, 6.458, 14.358], [1.867, 8.293, 14.434], [6.034, 11.328, 14.518], [4.291, 2.989, 14.52], [0.138, 0.002, 14.52], [4.286, 9.229, 14.791], [3.487, 0.115, 15.581], [7.613, 9.345, 15.641], [3.404, 6.228, 15.706], [7.429, 3.091, 15.813], [1.834, 4.075, 15.906], [5.918, 0.992, 15.987], [5.997, 7.223, 15.968], [1.793, 10.342, 16.074], [5.08, 10.292, 17.048], [0.902, 7.178, 16.889], [5.017, 4.108, 16.902], [0.971, 0.899, 16.907], [3.328, 8.283, 17.309], [7.482, 5.202, 17.242], [3.312, 2.11, 17.2], [7.487, 11.424, 17.215], [6.677, 2.011, 18.29], [2.551, 11.359, 18.308], [6.699, 8.244, 18.275], [2.525, 5.122, 18.226], [4.91, 0.053, 18.55], [0.812, 9.322, 18.546], [4.949, 6.245, 18.526], [0.807, 3.106, 18.515], [4.097, 9.317, 19.561], [8.253, 6.19, 19.52], [4.094, 3.083, 19.507], [8.249, -0.034, 19.488], [6.638, 10.317, 19.853], [2.455, 7.186, 19.848], [6.608, 4.076, 19.859], [2.46, 0.968, 19.87], [5.788, 7.137, 20.837], [1.616, 4.08, 20.851], [5.76, 0.949, 20.899], [1.622, 10.296, 20.878], [4.037, 5.154, 21.086], [8.187, 2.038, 21.067], [4.039, 11.382, 21.144], [8.185, 8.27, 21.092], [7.389, 11.34, 22.134], [3.236, 8.266, 22.099], [7.399, 5.094, 22.118], [3.239, 2.001, 22.122], [5.658, 9.326, 22.399], [1.533, 6.267, 22.472], [5.608, 3.167, 22.507], [1.465, 0.045, 22.417]]}, "structure_relaxed_in_r2scan": {"lattice_angstrom": [[8.308, 0.0, 0.0], [0.0, 12.462, 0.0], [2.431, 5.276, 39.377]], "species": ["Ge", "Ge", "Ge", "Ge", "Ge", "Ge", "Ge", "Ge", "Ge", "Ge", "Ge", "Ti", "Ti", "Ge", "Ti", "Ti", "Ti", "Ti", "Ti", "Ti", "Ge", "Ge", "Ge", "As", "Ti", "As", "As", "As", "As", "As", "In", "In", "In", "In", "In", "In", "As", "As", "As", "As", "As", "As", "Ga", "Ga", "Ga", "Ga", "Ga", "Ga", "As", "As", "As", "As", "As", "As", "In", "In", "In", "In", "In", "In", "As", "As", "As", "As", "As", "As", "Ga", "Ga", "Ga", "Ga", "Ga", "Ga", "As", "As", "As", "As", "As", "As", "In", "In", "In", "In", "In", "In", "As", "As", "As", "As", "As", "As", "Ga", "Ga", "Ga", "Ga", "Ga", "Ga", "As", "As", "As", "As", "As", "As", "In", "In", "In", "In", "In", "In", "As", "As", "As", "As", "As", "As", "Ga", "Ga", "Ga", "Ga", "Ga", "Ga", "Ti", "As", "As", "As", "As", "Ge", "Ti", "As", "Ge", "Ge", "Ti", "Ti", "Ti", "Ge", "Ti", "Ti", "Ti", "Ge", "Ti", "Ti", "Ge", "Ge", "Ge", "Ge", "Ge", "Ge", "Ge", "Ge", "Ge", "Ge", "Ge", "Ge", "Ge", "Ge", "Ge", "Ti", "Ti", "Ti", "Ti", "Ti", "Ti", "Ti", "Ti", "Ge", "Ge", "Ge", "Ge", "Ge", "Ge", "Ge", "Ge", "Ge", "Ge", "Ge", "Ge", "Ge", "Ge", "Ge", "Ge", "Ti", "Ti", "Ti", "Ti", "Ti", "Ti", "Ti", "Ti", "Ge", "Ge", "Ge", "Ge"], "cartesian_positions_angstrom": [[6.562, 10.29, -16.017], [2.376, 0.972, -16.033], [6.639, 4.007, -16.029], [2.407, 7.166, -15.956], [4.93, 1.975, -15.77], [0.776, 11.308, -15.72], [4.937, 8.169, -15.674], [0.81, 5.022, -15.611], [4.238, 5.036, -14.727], [8.286, 8.152, -14.638], [8.306, 2.177, -14.545], [6.439, -0.002, -14.562], [6.595, 6.186, -14.521], [4.063, 11.265, -14.43], [2.529, 3.016, -14.451], [2.387, 9.234, -14.376], [5.81, 9.314, -13.519], [1.432, 0.086, -13.464], [5.959, 2.802, -13.518], [1.535, 6.044, -13.334], [4.008, 1.078, -13.177], [8.196, 10.421, -13.229], [3.766, 7.524, -12.938], [7.655, 4.604, -12.8], [4.82, 5.002, -12.256], [7.387, 0.559, -12.267], [6.072, 7.277, -12.105], [2.488, 3.974, -11.901], [1.498, 8.32, -11.857], [2.784, -0.056, -11.356], [6.203, 10.5, -10.82], [5.937, 2.595, -10.587], [2.106, 6.14, -10.258], [6.322, 5.612, -9.914], [2.2, 10.189, -9.992], [1.979, 2.095, -10.06], [4.414, 10.334, -8.654], [4.141, 6.235, -8.571], [8.166, 10.417, -8.822], [8.039, 2.146, -8.765], [4.172, 2.091, -8.611], [0.097, 6.208, -8.551], [-0.074, 0.025, -7.393], [8.316, 4.09, -7.246], [8.3, 8.403, -7.333], [4.142, 12.438, -7.304], [4.128, 4.124, -7.238], [4.206, 8.338, -7.243], [6.216, -0.003, -5.924], [6.226, 4.162, -5.898], [6.274, 8.298, -5.9], [2.023, 12.463, -5.973], [2.066, 4.14, -5.884], [2.079, 8.327, -5.94], [6.231, 10.385, -4.323], [6.231, 2.077, -4.323], [6.231, 6.231, -4.323], [2.077, 10.385, -4.323], [2.077, 2.077, -4.323], [2.077, 6.231, -4.323], [0.0, 10.385, -2.726], [8.308, 2.077, -2.726], [8.308, 6.231, -2.726], [4.154, 10.385, -2.726], [4.154, 2.077, -2.726], [4.154, 6.231, -2.726], [0.0, 0.0, -1.363], [8.308, 4.154, -1.363], [8.308, 8.308, -1.363], [4.154, 12.462, -1.363], [4.154, 4.154, -1.363], [4.154, 8.308, -1.363], [6.231, 0.0, 0.0], [6.231, 4.154, 0.0], [6.231, 8.308, 0.0], [2.077, 12.462, 0.0], [2.077, 4.154, 0.0], [2.077, 8.308, 0.0], [6.231, 10.385, 1.597], [6.231, 2.077, 1.597], [6.231, 6.231, 1.597], [2.077, 10.385, 1.597], [2.077, 2.077, 1.597], [2.077, 6.231, 1.597], [0.0, 10.385, 3.195], [8.308, 2.077, 3.195], [8.308, 6.231, 3.195], [4.154, 10.385, 3.195], [4.154, 2.077, 3.195], [4.154, 6.231, 3.195], [0.0, 0.0, 4.557], [8.308, 4.154, 4.557], [8.308, 8.308, 4.557], [4.154, 12.462, 4.557], [4.154, 4.154, 4.557], [4.154, 8.308, 4.557], [6.226, -0.081, 5.928], [6.236, 4.163, 5.885], [6.246, 8.314, 5.96], [2.071, 12.463, 5.923], [2.079, 4.228, 5.943], [2.068, 8.293, 5.931], [6.22, 2.052, 7.398], [2.023, 2.113, 7.463], [6.333, 6.199, 7.517], [2.02, 10.371, 7.518], [2.084, 6.286, 7.636], [6.273, 10.356, 7.644], [8.238, 2.017, 9.008], [4.152, 2.19, 8.975], [4.29, 6.448, 9.14], [4.07, 10.302, 9.201], [0.0, 6.306, 9.242], [0.062, 10.368, 9.356], [4.142, 0.083, 10.269], [8.196, 4.085, 10.298], [4.261, 4.357, 10.301], [8.189, 0.122, 10.613], [5.039, 8.234, 10.907], [7.96, 8.312, 10.924], [2.275, 9.977, 11.382], [2.041, 3.773, 11.591], [2.123, 0.368, 11.816], [6.239, 4.043, 11.903], [2.234, 7.496, 11.9], [6.0, 0.202, 11.946], [4.095, 2.343, 12.059], [4.758, 10.454, 12.492], [0.222, 10.097, 13.095], [4.488, 6.948, 13.165], [6.536, 8.455, 13.354], [2.472, 5.411, 13.431], [6.709, 2.051, 13.573], [0.21, 3.952, 13.629], [2.54, 11.177, 13.708], [1.823, 1.873, 14.225], [5.934, 5.076, 14.381], [8.246, 6.42, 14.294], [1.808, 8.264, 14.458], [5.992, 11.293, 14.499], [4.257, 2.906, 14.578], [0.088, -0.063, 14.548], [4.231, 9.156, 14.776], [3.444, 0.042, 15.636], [7.539, 9.299, 15.667], [3.353, 6.21, 15.72], [7.409, 3.084, 15.843], [1.816, 4.035, 15.928], [5.86, 0.978, 15.981], [5.927, 7.197, 15.988], [1.672, 10.306, 16.093], [5.024, 10.304, 16.977], [0.859, 7.162, 16.863], [4.982, 4.106, 16.884], [0.909, 0.935, 16.877], [3.311, 8.275, 17.302], [7.448, 5.209, 17.248], [3.312, 2.08, 17.216], [7.458, 11.431, 17.217], [6.711, 1.998, 18.283], [2.562, 11.369, 18.278], [6.683, 8.229, 18.277], [2.531, 5.112, 18.241], [4.957, 0.012, 18.579], [0.816, 9.294, 18.561], [4.958, 6.217, 18.552], [0.822, 3.095, 18.534], [4.156, 9.322, 19.549], [8.305, 6.194, 19.527], [4.135, 3.081, 19.516], [8.31, -0.026, 19.489], [6.662, 10.356, 19.822], [2.476, 7.228, 19.824], [6.628, 4.107, 19.839], [2.495, 0.998, 19.83], [5.826, 7.182, 20.799], [1.658, 4.102, 20.804], [5.806, 0.972, 20.86], [1.665, 10.32, 20.819], [4.069, 5.187, 21.08], [8.223, 2.068, 21.078], [4.066, 11.418, 21.127], [8.232, 8.295, 21.092], [7.454, 11.364, 22.135], [3.31, 8.288, 22.084], [7.484, 5.102, 22.125], [3.315, 2.01, 22.109], [5.733, 9.361, 22.403], [1.669, 6.258, 22.473], [5.711, 3.165, 22.484], [1.56, 0.048, 22.395]]}}, {"contact_face": "(001)", "contact_strains_percent": [-0.1, -4.5], "area_angstrom2": 103.5, "formula": "As54Ga24Ge68In24Ti38", "electron_barrier_eV": -0.36, "hole_barrier_eV": 0.88, "interface_energy_J_per_m2": 1.06, "k_mesh": [4, 2, 1], "largest_force_eV_per_angstrom": 0.103, "relaxation_settled": true, "thickest_mixed_layer_angstrom": 0.2, "contact_atoms": 106, "contact_atoms_over_3.6_angstrom_from_the_semiconductors": 76, "structure_from_the_learned_potential": {"lattice_angstrom": [[-8.308, 0.0, 0.0], [-4.154, -12.462, 0.0], [-3.969, -3.975, 41.406]], "species": ["Ti", "Ge", "Ge", "Ti", "Ge", "Ti", "Ge", "Ti", "Ge", "Ge", "Ge", "Ti", "Ge", "Ge", "Ge", "Ge", "Ge", "Ge", "Ge", "Ti", "Ti", "Ti", "Ti", "Ge", "Ge", "Ge", "Ti", "Ge", "As", "As", "As", "Ti", "As", "As", "As", "In", "In", "In", "In", "In", "In", "As", "As", "As", "As", "As", "As", "Ga", "Ga", "Ga", "Ga", "Ga", "Ga", "As", "As", "As", "As", "As", "As", "In", "In", "In", "In", "In", "In", "As", "As", "As", "As", "As", "As", "Ga", "Ga", "Ga", "Ga", "Ga", "Ga", "As", "As", "As", "As", "As", "As", "In", "In", "In", "In", "In", "In", "As", "As", "As", "As", "As", "As", "Ga", "Ga", "Ga", "Ga", "Ga", "Ga", "As", "As", "As", "As", "As", "As", "In", "In", "In", "In", "In", "In", "As", "As", "As", "As", "As", "As", "Ga", "Ga", "Ga", "Ga", "Ga", "Ga", "As", "As", "As", "As", "As", "As", "Ti", "Ti", "Ti", "Ge", "Ge", "Ge", "Ge", "Ge", "Ge", "Ge", "Ge", "Ti", "Ge", "Ge", "Ti", "Ti", "Ti", "Ti", "Ti", "Ti", "Ge", "Ti", "Ti", "Ge", "Ge", "Ge", "Ge", "Ge", "Ge", "Ge", "Ge", "Ge", "Ti", "Ti", "Ti", "Ti", "Ti", "Ge", "Ge", "Ge", "Ge", "Ge", "Ge", "Ge", "Ge", "Ge", "Ge", "Ge", "Ge", "Ge", "Ge", "Ge", "Ge", "Ge", "Ge", "Ge", "Ge", "Ti", "Ti", "Ti", "Ti", "Ti", "Ti", "Ti", "Ti", "Ti", "Ti", "Ge", "Ge", "Ge", "Ge", "Ge", "Ge", "Ge", "Ge", "Ge", "Ge"], "cartesian_positions_angstrom": [[-6.302, -1.35, -16.18], [-4.94, -8.571, -16.163], [-3.471, -1.287, -16.159], [-2.118, -3.945, -16.122], [-7.666, -8.856, -16.182], [-6.309, -6.346, -16.151], [-9.036, -6.469, -16.17], [-6.306, -11.328, -16.108], [-4.955, -3.843, -16.06], [-3.515, -6.289, -16.152], [-7.636, -3.985, -16.12], [-10.51, -8.889, -16.063], [-11.86, -11.536, -16.06], [-0.768, -1.339, -15.944], [-9.279, -11.34, -15.947], [-4.594, -10.167, -14.258], [-2.659, -2.508, -14.091], [-7.794, -10.226, -14.074], [-5.675, -2.411, -14.001], [-4.136, -0.245, -13.873], [-8.336, -2.985, -13.881], [-4.036, -4.923, -13.862], [-8.432, -7.769, -13.857], [-9.558, -5.375, -13.892], [-2.932, -7.522, -13.841], [-7.992, -0.402, -13.264], [-10.468, -10.505, -13.492], [-5.666, -6.982, -13.762], [-6.711, -8.149, -11.957], [-2.117, -0.042, -12.084], [-6.238, -4.152, -12.236], [-4.067, -2.228, -11.982], [-9.949, -12.519, -11.86], [-10.061, -8.374, -11.838], [-2.208, -4.16, -11.822], [-6.247, -10.415, -10.452], [-6.346, -6.115, -10.294], [-1.914, -1.94, -10.17], [-6.345, -2.27, -10.255], [-2.109, -6.252, -10.188], [-10.267, -10.477, -10.154], [-4.15, -2.098, -8.73], [-4.176, -10.369, -8.779], [-8.339, -6.218, -8.61], [-4.244, -6.247, -8.71], [-8.183, -10.349, -8.644], [-8.258, -2.08, -8.551], [-8.298, -8.29, -7.248], [-8.331, -4.206, -7.207], [-4.171, -8.312, -7.328], [-4.161, -4.185, -7.334], [-4.128, 0.01, -7.326], [0.025, 0.092, -7.284], [-10.405, -8.314, -5.944], [-2.115, -4.15, -5.922], [-6.215, -8.314, -5.921], [-6.218, -4.151, -5.93], [-6.202, 0.011, -5.949], [-2.059, -0.007, -5.948], [-10.385, -10.385, -4.323], [-2.077, -6.231, -4.323], [-6.231, -10.385, -4.323], [-6.231, -6.231, -4.323], [-6.231, -2.077, -4.323], [-2.077, -2.077, -4.323], [-8.308, -10.385, -2.726], [-8.308, -6.231, -2.726], [-4.154, -10.385, -2.726], [-4.154, -6.231, -2.726], [-4.154, -2.077, -2.726], [-8.308, -2.077, -2.726], [-8.308, -8.308, -1.363], [-8.308, -4.154, -1.363], [-4.154, -8.308, -1.363], [-4.154, -4.154, -1.363], [-4.154, 0.0, -1.363], [0.0, 0.0, -1.363], [-10.385, -8.308, 0.0], [-2.077, -4.154, 0.0], [-6.231, -8.308, 0.0], [-6.231, -4.154, 0.0], [-6.231, 0.0, 0.0], [-2.077, 0.0, 0.0], [-10.385, -10.385, 1.597], [-2.077, -6.231, 1.597], [-6.231, -10.385, 1.597], [-6.231, -6.231, 1.597], [-6.231, -2.077, 1.597], [-2.077, -2.077, 1.597], [-8.308, -10.385, 3.195], [-8.308, -6.231, 3.195], [-4.154, -10.385, 3.195], [-4.154, -6.231, 3.195], [-4.154, -2.077, 3.195], [-8.308, -2.077, 3.195], [-8.308, -8.308, 4.557], [-8.308, -4.154, 4.557], [-4.154, -8.308, 4.557], [-4.154, -4.154, 4.557], [-4.154, 0.0, 4.557], [0.0, 0.0, 4.557], [-10.39, -8.282, 5.938], [-2.076, -4.181, 5.949], [-6.227, -8.276, 5.931], [-6.23, -4.145, 5.948], [-6.237, -0.034, 5.936], [-2.073, -0.038, 5.931], [-6.089, -10.388, 7.438], [-10.478, -10.39, 7.453], [-2.113, -2.114, 7.536], [-6.263, -6.205, 7.547], [-6.233, -2.088, 7.571], [-2.077, -6.233, 7.581], [-8.272, -10.391, 8.886], [-8.347, -2.092, 9.132], [-4.19, -6.244, 9.146], [-4.133, -10.392, 9.179], [-4.156, -2.065, 9.216], [-8.306, -6.267, 9.229], [-8.257, -12.209, 10.415], [-8.276, -8.576, 10.425], [-8.248, -0.045, 10.507], [-4.371, -4.241, 10.532], [-8.52, -4.078, 10.545], [-4.114, -8.29, 10.535], [-6.126, -0.116, 11.797], [-10.279, -8.22, 11.817], [-6.47, -4.289, 11.967], [-2.33, -4.026, 11.973], [-6.213, -8.499, 11.974], [-6.135, -12.375, 12.016], [-4.042, -1.761, 12.073], [-8.195, -6.499, 12.102], [-6.118, -10.351, 14.02], [-3.422, -5.435, 14.077], [-7.567, -2.795, 14.084], [-11.72, -10.348, 14.138], [-8.832, -10.326, 14.151], [-4.619, -7.833, 14.207], [-8.986, -5.25, 14.22], [-0.44, -0.345, 14.217], [-4.814, -2.926, 14.225], [-1.963, -2.726, 14.197], [-7.49, -7.818, 14.217], [-3.402, -0.371, 14.232], [-6.126, -5.4, 14.268], [-10.235, -7.831, 14.268], [-6.083, -0.367, 14.267], [-10.268, -10.326, 16.425], [-1.96, -0.36, 16.43], [-6.107, -7.83, 16.443], [-4.731, -10.337, 16.357], [-6.136, -2.873, 16.453], [-1.989, -5.342, 16.46], [-7.499, -10.331, 16.371], [-3.377, -2.857, 16.392], [-7.543, -5.332, 16.408], [-8.871, -2.845, 16.409], [-4.697, -5.362, 16.436], [-8.875, -7.855, 16.448], [-3.355, -7.84, 16.457], [-4.719, -0.377, 16.455], [-7.488, -0.334, 16.463], [-4.041, -6.596, 18.658], [-8.201, -4.099, 18.628], [-4.04, -1.615, 18.636], [-4.051, -11.564, 18.627], [-8.183, -9.089, 18.623], [-1.276, -1.634, 18.623], [-9.571, -11.582, 18.63], [-5.432, -9.115, 18.629], [-9.582, -6.61, 18.648], [-5.438, -4.133, 18.646], [-2.66, -4.069, 18.64], [-6.811, -1.6, 18.646], [-6.802, -11.545, 18.619], [-10.967, -9.081, 18.635], [-6.806, -6.559, 18.637], [-2.648, -6.561, 20.864], [-6.809, -4.069, 20.871], [-2.643, -1.588, 20.841], [-10.958, -11.574, 20.825], [-6.796, -9.056, 20.852], [-9.595, -4.12, 20.845], [-5.43, -1.64, 20.846], [-5.443, -11.603, 20.839], [-9.583, -9.093, 20.831], [-5.442, -6.624, 20.86], [-8.2, -1.614, 20.872], [-8.192, -11.58, 20.864], [-4.04, -9.082, 20.868], [-8.19, -6.595, 20.877], [-4.044, -4.102, 20.873], [-10.254, -7.84, 23.028], [-6.098, -5.338, 23.046], [-1.965, -2.856, 23.038], [-6.134, -0.366, 23.004], [-6.114, -10.345, 23.025], [-7.539, -2.86, 23.11], [-3.378, -0.412, 23.076], [-11.653, -10.365, 23.031], [-7.498, -7.831, 23.094], [-3.405, -5.383, 23.101], [-8.888, -5.33, 23.048], [-4.729, -2.816, 23.089], [-0.61, -0.365, 23.072], [-8.876, -10.294, 23.041], [-4.696, -7.834, 23.1]]}, "structure_relaxed_in_r2scan": {"lattice_angstrom": [[-8.308, 0.0, 0.0], [-4.154, -12.462, 0.0], [-3.99, -4.04, 41.462]], "species": ["Ti", "Ge", "Ge", "Ti", "Ge", "Ti", "Ge", "Ti", "Ge", "Ge", "Ge", "Ti", "Ge", "Ge", "Ge", "Ge", "Ge", "Ge", "Ge", "Ti", "Ti", "Ti", "Ti", "Ge", "Ge", "Ge", "Ti", "Ge", "As", "As", "As", "Ti", "As", "As", "As", "In", "In", "In", "In", "In", "In", "As", "As", "As", "As", "As", "As", "Ga", "Ga", "Ga", "Ga", "Ga", "Ga", "As", "As", "As", "As", "As", "As", "In", "In", "In", "In", "In", "In", "As", "As", "As", "As", "As", "As", "Ga", "Ga", "Ga", "Ga", "Ga", "Ga", "As", "As", "As", "As", "As", "As", "In", "In", "In", "In", "In", "In", "As", "As", "As", "As", "As", "As", "Ga", "Ga", "Ga", "Ga", "Ga", "Ga", "As", "As", "As", "As", "As", "As", "In", "In", "In", "In", "In", "In", "As", "As", "As", "As", "As", "As", "Ga", "Ga", "Ga", "Ga", "Ga", "Ga", "As", "As", "As", "As", "As", "As", "Ti", "Ti", "Ti", "Ge", "Ge", "Ge", "Ge", "Ge", "Ge", "Ge", "Ge", "Ti", "Ge", "Ge", "Ti", "Ti", "Ti", "Ti", "Ti", "Ti", "Ge", "Ti", "Ti", "Ge", "Ge", "Ge", "Ge", "Ge", "Ge", "Ge", "Ge", "Ge", "Ti", "Ti", "Ti", "Ti", "Ti", "Ge", "Ge", "Ge", "Ge", "Ge", "Ge", "Ge", "Ge", "Ge", "Ge", "Ge", "Ge", "Ge", "Ge", "Ge", "Ge", "Ge", "Ge", "Ge", "Ge", "Ti", "Ti", "Ti", "Ti", "Ti", "Ti", "Ti", "Ti", "Ti", "Ti", "Ge", "Ge", "Ge", "Ge", "Ge", "Ge", "Ge", "Ge", "Ge", "Ge"], "cartesian_positions_angstrom": [[-6.274, -1.283, -16.185], [-4.94, -8.54, -16.156], [-3.386, -1.255, -16.139], [-2.12, -3.913, -16.134], [-7.652, -8.796, -16.186], [-6.319, -6.297, -16.156], [-9.041, -6.363, -16.153], [-6.286, -11.247, -16.123], [-4.948, -3.816, -16.098], [-3.52, -6.282, -16.142], [-7.63, -3.93, -16.131], [-10.477, -8.836, -16.096], [-11.835, -11.465, -16.046], [-0.701, -1.286, -15.917], [-9.255, -11.308, -15.956], [-4.584, -10.096, -14.239], [-2.63, -2.513, -14.076], [-7.788, -10.176, -14.074], [-5.596, -2.412, -14.065], [-4.127, -0.2, -13.88], [-8.253, -2.963, -13.878], [-4.067, -4.89, -13.887], [-8.416, -7.688, -13.918], [-9.578, -5.278, -13.833], [-2.889, -7.52, -13.873], [-7.891, -0.42, -13.222], [-10.441, -10.549, -13.513], [-5.661, -7.044, -13.824], [-6.708, -8.167, -11.961], [-2.092, -0.071, -12.101], [-6.278, -4.11, -12.176], [-4.071, -2.298, -12.008], [-9.87, -12.502, -11.815], [-10.092, -8.38, -11.835], [-2.431, -4.297, -11.755], [-6.25, -10.428, -10.499], [-6.355, -6.101, -10.338], [-1.894, -1.988, -10.221], [-6.349, -2.221, -10.251], [-2.152, -6.35, -10.148], [-10.303, -10.453, -10.161], [-4.129, -2.11, -8.732], [-4.205, -10.375, -8.757], [-8.342, -6.242, -8.611], [-4.287, -6.275, -8.666], [-8.188, -10.357, -8.655], [-8.274, -2.091, -8.548], [-8.306, -8.314, -7.259], [-8.334, -4.221, -7.221], [-4.189, -8.333, -7.308], [-4.161, -4.182, -7.338], [-4.128, -0.002, -7.345], [0.012, 0.082, -7.286], [-10.41, -8.316, -5.931], [-2.116, -4.153, -5.914], [-6.234, -8.317, -5.904], [-6.223, -4.152, -5.922], [-6.203, 0.006, -5.946], [-2.071, -0.007, -5.933], [-10.385, -10.385, -4.323], [-2.077, -6.231, -4.323], [-6.231, -10.385, -4.323], [-6.231, -6.231, -4.323], [-6.231, -2.077, -4.323], [-2.077, -2.077, -4.323], [-8.308, -10.385, -2.726], [-8.308, -6.231, -2.726], [-4.154, -10.385, -2.726], [-4.154, -6.231, -2.726], [-4.154, -2.077, -2.726], [-8.308, -2.077, -2.726], [-8.308, -8.308, -1.363], [-8.308, -4.154, -1.363], [-4.154, -8.308, -1.363], [-4.154, -4.154, -1.363], [-4.154, 0.0, -1.363], [0.0, 0.0, -1.363], [-10.385, -8.308, 0.0], [-2.077, -4.154, 0.0], [-6.231, -8.308, 0.0], [-6.231, -4.154, 0.0], [-6.231, 0.0, 0.0], [-2.077, 0.0, 0.0], [-10.385, -10.385, 1.597], [-2.077, -6.231, 1.597], [-6.231, -10.385, 1.597], [-6.231, -6.231, 1.597], [-6.231, -2.077, 1.597], [-2.077, -2.077, 1.597], [-8.308, -10.385, 3.195], [-8.308, -6.231, 3.195], [-4.154, -10.385, 3.195], [-4.154, -6.231, 3.195], [-4.154, -2.077, 3.195], [-8.308, -2.077, 3.195], [-8.308, -8.308, 4.557], [-8.308, -4.154, 4.557], [-4.154, -8.308, 4.557], [-4.154, -4.154, 4.557], [-4.154, 0.0, 4.557], [0.0, 0.0, 4.557], [-10.391, -8.267, 5.914], [-2.075, -4.178, 5.931], [-6.226, -8.266, 5.916], [-6.23, -4.128, 5.93], [-6.239, -0.029, 5.91], [-2.072, -0.031, 5.915], [-6.073, -10.379, 7.438], [-10.479, -10.38, 7.432], [-2.104, -2.11, 7.534], [-6.265, -6.191, 7.542], [-6.239, -2.068, 7.572], [-2.077, -6.231, 7.586], [-8.273, -10.384, 8.836], [-8.346, -2.059, 9.122], [-4.195, -6.224, 9.128], [-4.115, -10.366, 9.16], [-4.156, -2.063, 9.181], [-8.307, -6.236, 9.208], [-8.268, -12.229, 10.342], [-8.276, -8.548, 10.356], [-8.256, -0.004, 10.511], [-4.384, -4.225, 10.535], [-8.534, -4.051, 10.544], [-4.116, -8.268, 10.53], [-6.108, -0.121, 11.764], [-10.259, -8.201, 11.778], [-6.482, -4.344, 11.943], [-2.33, -3.93, 11.927], [-6.231, -8.512, 11.922], [-6.167, -12.27, 11.952], [-3.918, -1.736, 12.114], [-8.071, -6.534, 12.162], [-6.122, -10.366, 13.976], [-3.457, -5.348, 14.172], [-7.613, -2.893, 14.174], [-11.704, -10.358, 14.171], [-8.833, -10.329, 14.183], [-4.616, -7.833, 14.204], [-8.957, -5.311, 14.195], [-0.459, -0.324, 14.209], [-4.788, -2.889, 14.196], [-1.974, -2.828, 14.238], [-7.455, -7.829, 14.253], [-3.355, -0.426, 14.238], [-6.121, -5.382, 14.273], [-10.221, -7.821, 14.218], [-6.063, -0.396, 14.222], [-10.267, -10.347, 16.431], [-1.953, -0.375, 16.428], [-6.098, -7.838, 16.462], [-4.731, -10.336, 16.368], [-6.144, -2.884, 16.445], [-1.985, -5.335, 16.448], [-7.491, -10.352, 16.39], [-3.394, -2.852, 16.43], [-7.543, -5.36, 16.433], [-8.89, -2.861, 16.471], [-4.706, -5.363, 16.485], [-8.884, -7.867, 16.456], [-3.369, -7.84, 16.454], [-4.711, -0.395, 16.47], [-7.502, -0.357, 16.463], [-4.041, -6.607, 18.681], [-8.197, -4.119, 18.657], [-4.038, -1.624, 18.676], [-4.051, -11.573, 18.644], [-8.187, -9.105, 18.638], [-1.284, -1.629, 18.66], [-9.582, -11.599, 18.659], [-5.439, -9.113, 18.658], [-9.593, -6.618, 18.669], [-5.443, -4.132, 18.686], [-2.655, -4.088, 18.676], [-6.8, -1.619, 18.673], [-6.797, -11.564, 18.648], [-10.967, -9.082, 18.654], [-6.806, -6.579, 18.664], [-2.649, -6.573, 20.898], [-6.815, -4.085, 20.912], [-2.645, -1.614, 20.896], [-10.964, -11.579, 20.86], [-6.803, -9.069, 20.881], [-9.587, -4.127, 20.89], [-5.434, -1.634, 20.891], [-5.442, -11.605, 20.878], [-9.588, -9.094, 20.863], [-5.437, -6.617, 20.888], [-8.193, -1.626, 20.902], [-8.194, -11.586, 20.889], [-4.046, -9.093, 20.891], [-8.19, -6.598, 20.9], [-4.04, -4.104, 20.907], [-10.26, -7.837, 23.063], [-6.073, -5.345, 23.09], [-1.967, -2.868, 23.089], [-6.135, -0.374, 23.055], [-6.12, -10.349, 23.074], [-7.536, -2.871, 23.152], [-3.373, -0.405, 23.112], [-11.687, -10.354, 23.07], [-7.513, -7.845, 23.114], [-3.384, -5.382, 23.124], [-8.852, -5.345, 23.102], [-4.727, -2.831, 23.13], [-0.597, -0.386, 23.108], [-8.893, -10.32, 23.083], [-4.704, -7.83, 23.122]]}}, {"contact_face": "(001)", "contact_strains_percent": [-1.0, -3.6], "area_angstrom2": 103.5, "formula": "As54Ga24Ge58In24Ti33", "electron_barrier_eV": -0.26, "hole_barrier_eV": 0.78, "interface_energy_J_per_m2": 1.16, "rough_electron_barriers_at_the_semiconductors_upper_and_lower_faces_from_the_field_in_its_middle_eV": [-0.12, -0.41], "k_mesh": [4, 2, 1], "largest_force_eV_per_angstrom": 0.053, "relaxation_settled": true, "thickest_mixed_layer_angstrom": 0.4, "contact_atoms": 91, "contact_atoms_over_3.6_angstrom_from_the_semiconductors": 61, "structure_from_the_learned_potential": {"lattice_angstrom": [[-8.308, 0.0, 0.0], [-4.154, -12.462, 0.0], [0.354, 5.084, 39.071]], "species": ["Ge", "Ge", "Ge", "Ge", "Ge", "Ge", "Ti", "Ge", "Ti", "Ge", "Ge", "Ti", "Ti", "Ti", "Ge", "Ge", "Ge", "Ge", "Ti", "Ti", "Ge", "Ti", "Ti", "Ti", "Ge", "Ge", "Ge", "Ge", "As", "As", "As", "As", "As", "Ti", "As", "In", "In", "In", "In", "In", "In", "As", "As", "As", "As", "As", "As", "Ga", "Ga", "Ga", "Ga", "Ga", "Ga", "As", "As", "As", "As", "As", "As", "In", "In", "In", "In", "In", "In", "As", "As", "As", "As", "As", "As", "Ga", "Ga", "Ga", "Ga", "Ga", "Ga", "As", "As", "As", "As", "As", "As", "In", "In", "In", "In", "In", "In", "As", "As", "As", "As", "As", "As", "Ga", "Ga", "Ga", "Ga", "Ga", "Ga", "As", "As", "As", "As", "As", "As", "In", "In", "In", "In", "In", "In", "As", "As", "As", "As", "As", "As", "Ga", "Ga", "Ga", "Ga", "Ga", "Ga", "As", "As", "As", "As", "As", "Ti", "Ti", "As", "Ti", "Ge", "Ge", "Ge", "Ge", "Ge", "Ge", "Ge", "Ti", "Ge", "Ge", "Ge", "Ti", "Ti", "Ti", "Ti", "Ti", "Ti", "Ge", "Ge", "Ge", "Ti", "Ge", "Ge", "Ge", "Ge", "Ge", "Ge", "Ge", "Ti", "Ge", "Ge", "Ge", "Ge", "Ge", "Ge", "Ge", "Ge", "Ge", "Ge", "Ti", "Ti", "Ti", "Ti", "Ti", "Ge", "Ge", "Ge", "Ge", "Ge", "Ti", "Ti", "Ti", "Ti", "Ti", "Ge", "Ge", "Ge", "Ge", "Ge"], "cartesian_positions_angstrom": [[-9.098, -7.384, -16.201], [-9.002, -2.3, -16.138], [-3.755, -2.252, -16.153], [-4.932, -4.898, -16.151], [-4.862, -9.956, -16.121], [-7.716, -4.841, -16.133], [-6.327, -7.327, -16.201], [-7.578, -9.795, -16.086], [-6.428, -12.303, -16.152], [-9.299, -12.246, -16.041], [-3.496, -7.397, -16.035], [-10.429, -9.775, -16.135], [-2.226, -4.805, -16.1], [-6.386, -2.337, -16.071], [-11.965, -12.245, -15.706], [-2.269, -2.419, -14.178], [-9.153, -5.902, -14.181], [-8.789, -10.707, -13.973], [-6.328, -5.313, -13.954], [-8.097, -8.242, -13.912], [-3.382, -9.276, -13.854], [-6.111, -10.322, -13.787], [-8.316, -3.472, -13.802], [-4.123, -0.731, -13.795], [-3.6, -4.965, -13.76], [-5.183, -7.575, -13.788], [-5.42, -2.927, -13.644], [-8.03, -0.802, -13.34], [-2.021, -0.019, -12.201], [-6.026, -0.076, -12.034], [-10.095, -8.349, -12.068], [-1.942, -4.2, -11.907], [-6.561, -8.246, -11.841], [-8.311, -6.1, -11.852], [-6.744, -4.049, -11.668], [-10.283, -10.409, -10.402], [-2.057, -2.035, -10.345], [-2.274, -6.366, -10.265], [-6.215, -10.527, -10.325], [-6.245, -1.896, -10.151], [-6.158, -6.207, -10.037], [-8.415, -6.246, -8.676], [-4.09, -10.4, -8.784], [-8.28, -10.428, -8.706], [-4.103, -2.038, -8.683], [-8.358, -2.02, -8.648], [-4.128, -6.228, -8.522], [-8.304, -8.36, -7.328], [-8.326, -4.122, -7.322], [-4.151, -8.419, -7.277], [-4.136, -4.052, -7.244], [-4.132, 0.012, -7.273], [0.006, 0.047, -7.291], [-10.373, -8.322, -5.944], [-2.061, -4.151, -5.923], [-6.236, -8.318, -5.946], [-6.245, -4.153, -5.951], [-6.223, 0.004, -5.935], [-2.06, 0.013, -5.922], [-10.385, -10.385, -4.323], [-2.077, -6.231, -4.323], [-6.231, -10.385, -4.323], [-6.231, -6.231, -4.323], [-6.231, -2.077, -4.323], [-2.077, -2.077, -4.323], [-8.308, -10.385, -2.726], [-8.308, -6.231, -2.726], [-4.154, -10.385, -2.726], [-4.154, -6.231, -2.726], [-4.154, -2.077, -2.726], [-8.308, -2.077, -2.726], [-8.308, -8.308, -1.363], [-8.308, -4.154, -1.363], [-4.154, -8.308, -1.363], [-4.154, -4.154, -1.363], [-4.154, 0.0, -1.363], [0.0, 0.0, -1.363], [-10.385, -8.308, 0.0], [-2.077, -4.154, 0.0], [-6.231, -8.308, 0.0], [-6.231, -4.154, 0.0], [-6.231, 0.0, 0.0], [-2.077, 0.0, 0.0], [-10.385, -10.385, 1.597], [-2.077, -6.231, 1.597], [-6.231, -10.385, 1.597], [-6.231, -6.231, 1.597], [-6.231, -2.077, 1.597], [-2.077, -2.077, 1.597], [-8.308, -10.385, 3.195], [-8.308, -6.231, 3.195], [-4.154, -10.385, 3.195], [-4.154, -6.231, 3.195], [-4.154, -2.077, 3.195], [-8.308, -2.077, 3.195], [-8.308, -8.308, 4.557], [-8.308, -4.154, 4.557], [-4.154, -8.308, 4.557], [-4.154, -4.154, 4.557], [-4.154, 0.0, 4.557], [0.0, 0.0, 4.557], [-10.368, -8.302, 5.928], [-2.096, -4.143, 5.95], [-6.241, -8.35, 5.915], [-6.221, -4.166, 5.932], [-6.212, 0.005, 5.947], [-2.096, -0.002, 5.933], [-6.208, -6.277, 7.479], [-2.095, -6.229, 7.53], [-6.199, -2.089, 7.522], [-2.247, -2.058, 7.542], [-10.308, -10.362, 7.538], [-6.231, -10.403, 7.549], [-8.371, -1.894, 8.973], [-8.274, -6.043, 9.09], [-4.105, -10.322, 9.095], [-4.175, -6.434, 9.122], [-8.27, -10.517, 9.201], [-4.242, -2.235, 9.295], [-8.206, -8.292, 10.101], [-4.164, -12.364, 10.386], [-4.208, -4.412, 10.412], [-8.412, -3.734, 10.465], [-4.077, -8.396, 10.619], [-4.102, -1.306, 11.642], [-6.23, -12.246, 11.7], [-2.05, -4.57, 11.711], [-9.998, -8.455, 11.822], [-6.4, -8.235, 11.831], [-6.358, -3.943, 11.846], [-8.231, -6.072, 11.92], [-8.216, -10.734, 11.932], [-10.467, -12.223, 11.965], [-5.96, -2.219, 13.926], [-3.202, -2.336, 13.985], [-7.229, -9.644, 14.058], [-7.336, -4.832, 14.051], [-8.812, -2.189, 14.058], [-8.996, -7.256, 14.081], [-4.536, -9.736, 14.1], [-11.707, -12.314, 14.106], [-10.167, -9.776, 14.09], [-3.347, -7.166, 14.131], [-4.521, -4.786, 14.135], [-8.658, -12.122, 14.198], [-5.973, -7.2, 14.192], [-6.002, -12.162, 14.209], [-1.817, -4.736, 14.204], [-8.073, -8.457, 16.318], [-8.055, -3.503, 16.294], [-3.905, -1.004, 16.327], [-6.64, -1.022, 16.241], [-5.284, -3.495, 16.248], [-10.858, -8.445, 16.303], [-3.889, -10.984, 16.4], [-5.274, -8.519, 16.335], [-1.146, -1.047, 16.321], [-9.475, -10.929, 16.316], [-2.531, -3.474, 16.352], [-6.67, -10.921, 16.362], [-9.45, -5.988, 16.356], [-6.672, -6.004, 16.354], [-3.919, -5.966, 16.473], [-8.761, -9.703, 18.548], [-4.602, -12.222, 18.543], [-4.59, -2.264, 18.509], [-8.72, -4.742, 18.517], [-4.608, -7.269, 18.564], [-11.524, -9.701, 18.559], [-7.373, -12.214, 18.53], [-7.36, -2.244, 18.486], [-3.198, -4.724, 18.588], [-7.389, -7.229, 18.548], [-5.995, -9.718, 18.584], [-10.147, -12.214, 18.5], [-1.817, -2.238, 18.549], [-5.965, -4.736, 18.521], [-10.144, -7.232, 18.549], [-5.307, -10.955, 20.784], [-5.28, -1.0, 20.692], [-9.448, -3.523, 20.693], [-5.298, -5.993, 20.745], [-9.494, -8.461, 20.787], [-8.062, -10.972, 20.739], [-8.04, -0.992, 20.713], [-3.906, -3.499, 20.751], [-8.076, -5.969, 20.774], [-3.904, -8.449, 20.779], [-10.802, -10.968, 20.75], [-2.512, -1.014, 20.749], [-6.65, -3.485, 20.705], [-2.538, -5.998, 20.768], [-6.686, -8.452, 20.763]]}, "structure_relaxed_in_r2scan": {"lattice_angstrom": [[-8.308, 0.0, 0.0], [-4.154, -12.462, 0.0], [0.332, 5.088, 39.103]], "species": ["Ge", "Ge", "Ge", "Ge", "Ge", "Ge", "Ti", "Ge", "Ti", "Ge", "Ge", "Ti", "Ti", "Ti", "Ge", "Ge", "Ge", "Ge", "Ti", "Ti", "Ge", "Ti", "Ti", "Ti", "Ge", "Ge", "Ge", "Ge", "As", "As", "As", "As", "As", "Ti", "As", "In", "In", "In", "In", "In", "In", "As", "As", "As", "As", "As", "As", "Ga", "Ga", "Ga", "Ga", "Ga", "Ga", "As", "As", "As", "As", "As", "As", "In", "In", "In", "In", "In", "In", "As", "As", "As", "As", "As", "As", "Ga", "Ga", "Ga", "Ga", "Ga", "Ga", "As", "As", "As", "As", "As", "As", "In", "In", "In", "In", "In", "In", "As", "As", "As", "As", "As", "As", "Ga", "Ga", "Ga", "Ga", "Ga", "Ga", "As", "As", "As", "As", "As", "As", "In", "In", "In", "In", "In", "In", "As", "As", "As", "As", "As", "As", "Ga", "Ga", "Ga", "Ga", "Ga", "Ga", "As", "As", "As", "As", "As", "Ti", "Ti", "As", "Ti", "Ge", "Ge", "Ge", "Ge", "Ge", "Ge", "Ge", "Ti", "Ge", "Ge", "Ge", "Ti", "Ti", "Ti", "Ti", "Ti", "Ti", "Ge", "Ge", "Ge", "Ti", "Ge", "Ge", "Ge", "Ge", "Ge", "Ge", "Ge", "Ti", "Ge", "Ge", "Ge", "Ge", "Ge", "Ge", "Ge", "Ge", "Ge", "Ge", "Ti", "Ti", "Ti", "Ti", "Ti", "Ge", "Ge", "Ge", "Ge", "Ge", "Ti", "Ti", "Ti", "Ti", "Ti", "Ge", "Ge", "Ge", "Ge", "Ge"], "cartesian_positions_angstrom": [[-9.136, -7.367, -16.168], [-9.003, -2.286, -16.11], [-3.71, -2.292, -16.151], [-4.959, -4.888, -16.153], [-4.867, -9.97, -16.046], [-7.726, -4.86, -16.118], [-6.364, -7.302, -16.218], [-7.571, -9.797, -16.058], [-6.406, -12.293, -16.157], [-9.228, -12.253, -16.051], [-3.493, -7.399, -16.031], [-10.43, -9.791, -16.132], [-2.223, -4.823, -16.057], [-6.353, -2.38, -16.11], [-11.89, -12.259, -15.782], [-2.304, -2.512, -14.136], [-9.163, -5.899, -14.139], [-8.816, -10.692, -13.965], [-6.336, -5.288, -13.937], [-8.113, -8.221, -13.917], [-3.471, -9.369, -13.805], [-6.17, -10.247, -13.678], [-8.32, -3.489, -13.816], [-4.108, -0.737, -13.811], [-3.623, -4.982, -13.728], [-5.223, -7.575, -13.847], [-5.45, -2.889, -13.661], [-7.962, -0.854, -13.406], [-1.969, -0.034, -12.256], [-6.009, -0.066, -12.011], [-10.133, -8.324, -12.068], [-1.98, -4.211, -11.855], [-6.593, -8.208, -11.841], [-8.263, -6.074, -11.844], [-6.766, -4.061, -11.634], [-10.316, -10.39, -10.429], [-2.074, -2.009, -10.367], [-2.262, -6.375, -10.239], [-6.2, -10.511, -10.396], [-6.21, -1.918, -10.17], [-6.139, -6.215, -10.018], [-8.398, -6.246, -8.648], [-4.106, -10.397, -8.778], [-8.274, -10.422, -8.739], [-4.094, -2.034, -8.659], [-8.35, -2.018, -8.669], [-4.121, -6.236, -8.49], [-8.302, -8.365, -7.336], [-8.331, -4.119, -7.333], [-4.158, -8.426, -7.267], [-4.134, -4.057, -7.24], [-4.136, 0.031, -7.287], [0.001, 0.039, -7.308], [-10.371, -8.325, -5.936], [-2.059, -4.149, -5.911], [-6.243, -8.32, -5.933], [-6.249, -4.148, -5.944], [-6.228, 0.007, -5.935], [-2.064, 0.014, -5.923], [-10.385, -10.385, -4.323], [-2.077, -6.231, -4.323], [-6.231, -10.385, -4.323], [-6.231, -6.231, -4.323], [-6.231, -2.077, -4.323], [-2.077, -2.077, -4.323], [-8.308, -10.385, -2.726], [-8.308, -6.231, -2.726], [-4.154, -10.385, -2.726], [-4.154, -6.231, -2.726], [-4.154, -2.077, -2.726], [-8.308, -2.077, -2.726], [-8.308, -8.308, -1.363], [-8.308, -4.154, -1.363], [-4.154, -8.308, -1.363], [-4.154, -4.154, -1.363], [-4.154, 0.0, -1.363], [0.0, 0.0, -1.363], [-10.385, -8.308, 0.0], [-2.077, -4.154, 0.0], [-6.231, -8.308, 0.0], [-6.231, -4.154, 0.0], [-6.231, 0.0, 0.0], [-2.077, 0.0, 0.0], [-10.385, -10.385, 1.597], [-2.077, -6.231, 1.597], [-6.231, -10.385, 1.597], [-6.231, -6.231, 1.597], [-6.231, -2.077, 1.597], [-2.077, -2.077, 1.597], [-8.308, -10.385, 3.195], [-8.308, -6.231, 3.195], [-4.154, -10.385, 3.195], [-4.154, -6.231, 3.195], [-4.154, -2.077, 3.195], [-8.308, -2.077, 3.195], [-8.308, -8.308, 4.557], [-8.308, -4.154, 4.557], [-4.154, -8.308, 4.557], [-4.154, -4.154, 4.557], [-4.154, 0.0, 4.557], [0.0, 0.0, 4.557], [-10.375, -8.302, 5.919], [-2.098, -4.135, 5.926], [-6.234, -8.355, 5.908], [-6.216, -4.156, 5.917], [-6.212, 0.019, 5.935], [-2.095, 0.017, 5.92], [-6.202, -6.273, 7.469], [-2.118, -6.22, 7.516], [-6.188, -2.079, 7.521], [-2.245, -2.05, 7.526], [-10.282, -10.356, 7.552], [-6.22, -10.399, 7.577], [-8.369, -1.91, 8.934], [-8.288, -6.033, 9.022], [-4.081, -10.352, 9.109], [-4.18, -6.454, 9.121], [-8.257, -10.49, 9.198], [-4.22, -2.247, 9.269], [-8.224, -8.259, 10.093], [-4.137, -12.424, 10.395], [-4.214, -4.421, 10.421], [-8.411, -3.829, 10.338], [-4.07, -8.419, 10.648], [-4.006, -1.372, 11.656], [-6.217, -12.214, 11.662], [-2.033, -4.601, 11.682], [-10.02, -8.506, 11.818], [-6.4, -8.228, 11.806], [-6.383, -3.858, 11.773], [-8.18, -6.063, 11.973], [-8.24, -10.748, 11.994], [-10.42, -12.307, 11.969], [-5.971, -2.192, 13.895], [-3.213, -2.361, 14.004], [-7.271, -9.662, 14.079], [-7.313, -4.79, 14.027], [-8.811, -2.167, 14.079], [-8.928, -7.209, 14.088], [-4.559, -9.742, 14.131], [-11.722, -12.244, 14.093], [-10.157, -9.724, 14.121], [-3.327, -7.116, 14.162], [-4.523, -4.872, 14.118], [-8.682, -12.113, 14.206], [-5.996, -7.192, 14.174], [-6.037, -12.157, 14.187], [-1.788, -4.715, 14.181], [-8.077, -8.454, 16.318], [-8.062, -3.492, 16.298], [-3.891, -1.002, 16.305], [-6.651, -1.022, 16.22], [-5.256, -3.505, 16.224], [-10.865, -8.433, 16.329], [-3.891, -10.97, 16.432], [-5.271, -8.502, 16.352], [-1.128, -1.036, 16.326], [-9.463, -10.93, 16.336], [-2.517, -3.479, 16.38], [-6.658, -10.914, 16.379], [-9.437, -5.969, 16.368], [-6.653, -5.991, 16.363], [-3.898, -5.962, 16.517], [-8.757, -9.698, 18.56], [-4.619, -12.214, 18.574], [-4.601, -2.25, 18.51], [-8.73, -4.735, 18.548], [-4.614, -7.26, 18.614], [-11.527, -9.691, 18.599], [-7.364, -12.22, 18.555], [-7.36, -2.244, 18.5], [-3.199, -4.714, 18.636], [-7.383, -7.219, 18.561], [-5.99, -9.722, 18.607], [-10.161, -12.21, 18.493], [-1.822, -2.222, 18.569], [-5.952, -4.726, 18.535], [-10.155, -7.219, 18.56], [-5.322, -10.963, 20.828], [-5.291, -0.99, 20.715], [-9.467, -3.506, 20.738], [-5.294, -5.975, 20.795], [-9.486, -8.442, 20.8], [-8.08, -10.973, 20.764], [-8.057, -1.008, 20.75], [-3.922, -3.475, 20.804], [-8.067, -5.966, 20.815], [-3.905, -8.447, 20.833], [-10.82, -10.985, 20.754], [-2.545, -1.02, 20.788], [-6.674, -3.492, 20.724], [-2.546, -6.005, 20.805], [-6.688, -8.464, 20.794]]}}, {"contact_face": "(010)", "contact_strains_percent": [-1.2, -4.8], "area_angstrom2": 103.5, "formula": "As51Ga24Ge58In24Ti37", "electron_barrier_eV": -0.01, "hole_barrier_eV": 0.53, "interface_energy_J_per_m2": 0.97, "rough_electron_barriers_at_the_semiconductors_upper_and_lower_faces_from_the_field_in_its_middle_eV": [0.15, -0.17], "k_mesh": [4, 2, 1], "largest_force_eV_per_angstrom": 0.085, "relaxation_settled": true, "thickest_mixed_layer_angstrom": 1.9, "contact_atoms": 95, "contact_atoms_over_3.6_angstrom_from_the_semiconductors": 58, "structure_from_the_learned_potential": {"lattice_angstrom": [[-8.308, 0.0, 0.0], [-4.154, -12.462, 0.0], [-0.454, 4.307, 38.156]], "species": ["Ge", "Ge", "Ge", "Ge", "Ge", "Ti", "Ti", "Ti", "Ti", "Ti", "Ge", "Ge", "Ge", "Ge", "Ge", "Ge", "Ge", "Ge", "Ge", "Ti", "Ti", "Ti", "Ti", "Ti", "As", "As", "As", "As", "As", "In", "In", "In", "Ti", "In", "In", "In", "As", "As", "As", "As", "As", "As", "Ga", "Ga", "Ga", "Ga", "Ga", "Ga", "As", "As", "As", "As", "As", "As", "In", "In", "In", "In", "In", "In", "As", "As", "As", "As", "As", "As", "Ga", "Ga", "Ga", "Ga", "Ga", "Ga", "As", "As", "As", "As", "As", "As", "In", "In", "In", "In", "In", "In", "As", "As", "As", "As", "As", "As", "Ga", "Ga", "Ga", "Ga", "Ga", "Ga", "As", "As", "As", "As", "As", "As", "In", "In", "In", "In", "In", "In", "As", "As", "As", "As", "As", "As", "Ga", "Ga", "Ga", "Ga", "Ga", "Ga", "Ti", "As", "As", "As", "As", "Ti", "Ti", "Ti", "Ti", "Ti", "Ge", "Ge", "Ge", "Ge", "Ge", "Ge", "Ge", "Ge", "Ge", "Ti", "Ti", "Ti", "Ti", "Ti", "Ge", "Ge", "Ge", "Ge", "Ge", "Ge", "Ge", "Ge", "Ge", "Ge", "Ti", "Ti", "Ti", "Ti", "Ti", "Ge", "Ge", "Ge", "Ge", "Ge", "Ge", "Ge", "Ge", "Ge", "Ge", "Ti", "Ti", "Ti", "Ti", "Ti", "Ge", "Ge", "Ge", "Ge", "Ge", "Ge", "Ge", "Ge", "Ge", "Ge", "Ti", "Ti", "Ti", "Ti", "Ti", "Ge", "Ge", "Ge", "Ge", "Ge"], "cartesian_positions_angstrom": [[-3.609, -0.631, -15.558], [-7.763, -8.114, -15.549], [-7.826, -3.135, -15.547], [-3.598, -10.618, -15.52], [-3.605, -5.612, -15.556], [-5.725, -1.876, -14.849], [-9.831, -9.351, -14.752], [-5.708, -6.836, -14.842], [-5.681, -11.873, -14.662], [-1.572, -4.352, -14.621], [-9.977, -6.897, -14.132], [-5.712, -4.355, -14.073], [-9.869, -11.867, -14.022], [-5.472, -9.337, -14.096], [-1.597, -1.889, -14.014], [-7.738, -10.496, -13.468], [-7.792, -5.679, -13.368], [-7.705, -0.765, -13.166], [-3.855, -3.021, -13.003], [-7.675, -8.087, -12.766], [-3.636, -0.496, -12.75], [-3.593, -5.632, -12.824], [-3.53, -10.635, -12.661], [-7.8, -3.241, -12.684], [-10.116, -8.611, -12.004], [-5.21, -7.526, -12.289], [-1.587, -4.36, -11.826], [-5.704, -11.861, -11.856], [-5.646, 0.145, -11.252], [-6.748, -9.71, -10.562], [-2.234, -2.009, -10.525], [-6.438, -5.579, -10.653], [-7.931, -0.171, -10.383], [-6.098, -2.561, -10.358], [-10.374, -6.498, -10.176], [-10.32, -10.122, -9.774], [-4.434, -10.392, -8.825], [-8.364, -2.013, -8.738], [-4.307, -6.219, -8.833], [-4.12, -2.184, -8.663], [-8.214, -6.286, -8.735], [-8.172, -10.364, -8.421], [-8.241, -8.263, -7.177], [-8.314, -4.226, -7.317], [-4.16, -8.254, -7.365], [-4.104, -4.252, -7.315], [-4.193, -0.093, -7.267], [-0.056, 0.062, -7.278], [-10.395, -8.292, -5.95], [-2.056, -4.161, -5.936], [-6.161, -8.3, -5.895], [-6.215, -4.154, -5.969], [-6.273, -0.001, -5.936], [-2.113, -0.017, -5.921], [-10.385, -10.385, -4.323], [-2.077, -6.231, -4.323], [-6.231, -10.385, -4.323], [-6.231, -6.231, -4.323], [-6.231, -2.077, -4.323], [-2.077, -2.077, -4.323], [-8.308, -10.385, -2.726], [-8.308, -6.231, -2.726], [-4.154, -10.385, -2.726], [-4.154, -6.231, -2.726], [-4.154, -2.077, -2.726], [-8.308, -2.077, -2.726], [-8.308, -8.308, -1.363], [-8.308, -4.154, -1.363], [-4.154, -8.308, -1.363], [-4.154, -4.154, -1.363], [-4.154, 0.0, -1.363], [0.0, 0.0, -1.363], [-10.385, -8.308, 0.0], [-2.077, -4.154, 0.0], [-6.231, -8.308, 0.0], [-6.231, -4.154, 0.0], [-6.231, 0.0, 0.0], [-2.077, 0.0, 0.0], [-10.385, -10.385, 1.597], [-2.077, -6.231, 1.597], [-6.231, -10.385, 1.597], [-6.231, -6.231, 1.597], [-6.231, -2.077, 1.597], [-2.077, -2.077, 1.597], [-8.308, -10.385, 3.195], [-8.308, -6.231, 3.195], [-4.154, -10.385, 3.195], [-4.154, -6.231, 3.195], [-4.154, -2.077, 3.195], [-8.308, -2.077, 3.195], [-8.308, -8.308, 4.557], [-8.308, -4.154, 4.557], [-4.154, -8.308, 4.557], [-4.154, -4.154, 4.557], [-4.154, 0.0, 4.557], [0.0, 0.0, 4.557], [-10.386, -8.3, 5.904], [-2.082, -4.105, 5.896], [-6.218, -8.369, 5.929], [-6.236, -4.178, 5.908], [-6.236, 0.007, 5.94], [-2.075, -0.014, 6.002], [-10.359, -6.185, 7.44], [-6.247, -6.286, 7.474], [-6.272, -2.102, 7.499], [-10.341, -10.352, 7.523], [-2.143, -2.114, 7.611], [-6.202, -10.389, 7.626], [-4.133, -6.115, 9.006], [-8.331, -6.353, 9.039], [-8.319, -2.174, 9.139], [-4.273, -2.072, 9.205], [-8.327, -10.385, 9.25], [-4.043, -10.288, 9.287], [-7.88, -4.33, 10.441], [-4.758, -4.164, 10.422], [-3.933, -8.004, 10.558], [-8.065, -0.122, 10.604], [-4.416, -0.004, 10.634], [-8.576, -8.288, 10.646], [-10.791, -10.257, 11.468], [-6.232, -7.573, 11.666], [-1.951, -5.006, 11.738], [-2.034, -0.117, 11.708], [-7.442, -2.469, 12.417], [-6.204, -10.028, 12.47], [-6.189, -5.03, 12.518], [-1.825, -2.578, 12.512], [-10.35, -7.469, 12.544], [-6.26, -0.251, 12.673], [-4.078, -3.725, 13.054], [-8.266, -6.244, 13.119], [-8.445, -11.14, 13.105], [-4.027, -8.88, 13.29], [-4.043, -11.383, 13.571], [-4.102, -6.275, 13.709], [-4.102, -1.259, 13.808], [-8.325, -8.742, 13.878], [-8.206, -3.912, 14.163], [-2.019, -0.009, 14.515], [-6.146, -7.598, 14.529], [-2.043, -5.038, 14.609], [-6.1, -2.582, 14.748], [-10.333, -10.014, 14.755], [-1.991, -2.494, 15.221], [-6.167, -10.052, 15.293], [-6.077, -5.121, 15.342], [-10.33, -7.497, 15.376], [-6.223, -0.069, 15.364], [-4.107, -8.775, 16.052], [-8.209, -6.303, 16.102], [-4.028, -3.803, 16.046], [-8.271, -1.299, 16.106], [-8.241, -11.285, 16.054], [-4.087, -11.264, 16.769], [-8.237, -8.789, 16.78], [-4.067, -6.292, 16.791], [-8.213, -3.794, 16.828], [-4.077, -1.311, 16.756], [-10.317, -10.025, 17.582], [-6.147, -7.556, 17.568], [-1.993, -5.033, 17.553], [-6.138, -2.556, 17.568], [-2.015, -0.053, 17.544], [-10.316, -7.533, 18.248], [-6.127, -5.053, 18.236], [-2.008, -2.544, 18.218], [-6.156, -0.065, 18.24], [-6.156, -10.036, 18.236], [-8.222, -6.292, 19.024], [-4.067, -3.796, 19.04], [-8.235, -1.308, 19.022], [-8.242, -11.27, 19.029], [-4.079, -8.787, 19.044], [-8.234, -8.785, 19.709], [-4.067, -6.291, 19.736], [-8.218, -3.8, 19.687], [-4.086, -1.301, 19.71], [-4.076, -11.28, 19.707], [-10.309, -10.035, 20.476], [-6.152, -7.535, 20.476], [-1.982, -5.048, 20.479], [-6.152, -2.546, 20.48], [-2.009, -0.051, 20.467], [-6.158, -0.053, 21.184], [-6.165, -10.028, 21.152], [-10.309, -7.544, 21.155], [-6.136, -5.038, 21.144], [-1.996, -2.551, 21.103], [-8.226, -11.276, 21.985], [-4.09, -8.797, 21.97], [-8.216, -6.292, 21.96], [-4.051, -3.805, 21.994], [-8.254, -1.312, 21.956]]}, "structure_relaxed_in_r2scan": {"lattice_angstrom": [[-8.308, 0.0, 0.0], [-4.154, -12.462, 0.0], [-0.462, 4.297, 38.162]], "species": ["Ge", "Ge", "Ge", "Ge", "Ge", "Ti", "Ti", "Ti", "Ti", "Ti", "Ge", "Ge", "Ge", "Ge", "Ge", "Ge", "Ge", "Ge", "Ge", "Ti", "Ti", "Ti", "Ti", "Ti", "As", "As", "As", "As", "As", "In", "In", "In", "Ti", "In", "In", "In", "As", "As", "As", "As", "As", "As", "Ga", "Ga", "Ga", "Ga", "Ga", "Ga", "As", "As", "As", "As", "As", "As", "In", "In", "In", "In", "In", "In", "As", "As", "As", "As", "As", "As", "Ga", "Ga", "Ga", "Ga", "Ga", "Ga", "As", "As", "As", "As", "As", "As", "In", "In", "In", "In", "In", "In", "As", "As", "As", "As", "As", "As", "Ga", "Ga", "Ga", "Ga", "Ga", "Ga", "As", "As", "As", "As", "As", "As", "In", "In", "In", "In", "In", "In", "As", "As", "As", "As", "As", "As", "Ga", "Ga", "Ga", "Ga", "Ga", "Ga", "Ti", "As", "As", "As", "As", "Ti", "Ti", "Ti", "Ti", "Ti", "Ge", "Ge", "Ge", "Ge", "Ge", "Ge", "Ge", "Ge", "Ge", "Ti", "Ti", "Ti", "Ti", "Ti", "Ge", "Ge", "Ge", "Ge", "Ge", "Ge", "Ge", "Ge", "Ge", "Ge", "Ti", "Ti", "Ti", "Ti", "Ti", "Ge", "Ge", "Ge", "Ge", "Ge", "Ge", "Ge", "Ge", "Ge", "Ge", "Ti", "Ti", "Ti", "Ti", "Ti", "Ge", "Ge", "Ge", "Ge", "Ge", "Ge", "Ge", "Ge", "Ge", "Ge", "Ti", "Ti", "Ti", "Ti", "Ti", "Ge", "Ge", "Ge", "Ge", "Ge"], "cartesian_positions_angstrom": [[-3.609, -0.604, -15.538], [-7.76, -8.101, -15.513], [-7.818, -3.121, -15.545], [-3.585, -10.599, -15.539], [-3.596, -5.59, -15.6], [-5.712, -1.865, -14.83], [-9.834, -9.338, -14.703], [-5.69, -6.809, -14.844], [-5.668, -11.85, -14.644], [-1.552, -4.35, -14.594], [-9.983, -6.887, -14.15], [-5.715, -4.336, -14.056], [-9.847, -11.86, -13.99], [-5.478, -9.312, -14.138], [-1.582, -1.876, -14.042], [-7.729, -10.489, -13.479], [-7.767, -5.68, -13.404], [-7.719, -0.746, -13.229], [-3.853, -2.993, -13.044], [-7.65, -8.085, -12.746], [-3.608, -0.482, -12.738], [-3.581, -5.588, -12.877], [-3.514, -10.634, -12.685], [-7.828, -3.232, -12.675], [-10.052, -8.673, -11.964], [-5.1, -7.572, -12.354], [-1.586, -4.363, -11.816], [-5.649, -11.815, -11.842], [-5.569, 0.094, -11.2], [-6.768, -9.674, -10.538], [-2.208, -2.0, -10.551], [-6.423, -5.668, -10.681], [-7.88, -0.279, -10.472], [-6.076, -2.623, -10.412], [-10.393, -6.508, -10.214], [-10.377, -10.208, -9.759], [-4.477, -10.378, -8.747], [-8.367, -2.009, -8.706], [-4.317, -6.241, -8.815], [-4.111, -2.193, -8.678], [-8.23, -6.273, -8.729], [-8.197, -10.377, -8.414], [-8.257, -8.257, -7.185], [-8.327, -4.209, -7.331], [-4.164, -8.259, -7.352], [-4.103, -4.254, -7.322], [-4.214, -0.111, -7.28], [-0.084, 0.059, -7.271], [-10.401, -8.291, -5.939], [-2.06, -4.161, -5.928], [-6.173, -8.296, -5.887], [-6.224, -4.156, -5.969], [-6.291, -0.003, -5.934], [-2.139, -0.018, -5.907], [-10.385, -10.385, -4.323], [-2.077, -6.231, -4.323], [-6.231, -10.385, -4.323], [-6.231, -6.231, -4.323], [-6.231, -2.077, -4.323], [-2.077, -2.077, -4.323], [-8.308, -10.385, -2.726], [-8.308, -6.231, -2.726], [-4.154, -10.385, -2.726], [-4.154, -6.231, -2.726], [-4.154, -2.077, -2.726], [-8.308, -2.077, -2.726], [-8.308, -8.308, -1.363], [-8.308, -4.154, -1.363], [-4.154, -8.308, -1.363], [-4.154, -4.154, -1.363], [-4.154, 0.0, -1.363], [0.0, 0.0, -1.363], [-10.385, -8.308, 0.0], [-2.077, -4.154, 0.0], [-6.231, -8.308, 0.0], [-6.231, -4.154, 0.0], [-6.231, 0.0, 0.0], [-2.077, 0.0, 0.0], [-10.385, -10.385, 1.597], [-2.077, -6.231, 1.597], [-6.231, -10.385, 1.597], [-6.231, -6.231, 1.597], [-6.231, -2.077, 1.597], [-2.077, -2.077, 1.597], [-8.308, -10.385, 3.195], [-8.308, -6.231, 3.195], [-4.154, -10.385, 3.195], [-4.154, -6.231, 3.195], [-4.154, -2.077, 3.195], [-8.308, -2.077, 3.195], [-8.308, -8.308, 4.557], [-8.308, -4.154, 4.557], [-4.154, -8.308, 4.557], [-4.154, -4.154, 4.557], [-4.154, 0.0, 4.557], [0.0, 0.0, 4.557], [-10.383, -8.311, 5.898], [-2.078, -4.101, 5.887], [-6.223, -8.382, 5.916], [-6.237, -4.189, 5.899], [-6.234, 0.015, 5.927], [-2.076, -0.011, 5.988], [-10.347, -6.184, 7.427], [-6.245, -6.304, 7.473], [-6.271, -2.101, 7.481], [-10.337, -10.358, 7.537], [-2.126, -2.108, 7.613], [-6.238, -10.398, 7.637], [-4.118, -6.13, 8.976], [-8.33, -6.366, 9.029], [-8.3, -2.178, 9.139], [-4.269, -2.113, 9.174], [-8.331, -10.408, 9.27], [-4.066, -10.296, 9.239], [-7.852, -4.362, 10.496], [-4.794, -4.203, 10.43], [-3.915, -8.032, 10.515], [-8.03, -0.12, 10.589], [-4.416, -0.061, 10.654], [-8.606, -8.283, 10.678], [-10.83, -10.224, 11.479], [-6.214, -7.587, 11.654], [-1.968, -4.976, 11.721], [-2.016, -0.107, 11.712], [-7.426, -2.46, 12.422], [-6.203, -10.029, 12.511], [-6.17, -5.053, 12.561], [-1.803, -2.555, 12.565], [-10.375, -7.459, 12.583], [-6.27, -0.254, 12.674], [-4.076, -3.725, 13.062], [-8.287, -6.218, 13.032], [-8.457, -11.129, 13.112], [-4.036, -8.873, 13.29], [-4.039, -11.386, 13.64], [-4.097, -6.252, 13.785], [-4.102, -1.251, 13.837], [-8.308, -8.728, 13.893], [-8.197, -3.911, 14.178], [-2.01, -0.02, 14.558], [-6.144, -7.578, 14.513], [-2.042, -5.018, 14.568], [-6.108, -2.565, 14.709], [-10.326, -9.997, 14.708], [-1.978, -2.5, 15.263], [-6.159, -10.035, 15.307], [-6.093, -5.095, 15.352], [-10.319, -7.484, 15.363], [-6.233, -0.052, 15.36], [-4.092, -8.774, 16.093], [-8.211, -6.288, 16.132], [-4.036, -3.792, 16.115], [-8.259, -1.295, 16.122], [-8.247, -11.262, 16.066], [-4.097, -11.26, 16.782], [-8.242, -8.78, 16.812], [-4.078, -6.285, 16.79], [-8.219, -3.78, 16.855], [-4.072, -1.298, 16.733], [-10.324, -10.021, 17.562], [-6.147, -7.542, 17.565], [-1.996, -5.04, 17.561], [-6.13, -2.546, 17.567], [-2.015, -0.049, 17.572], [-10.318, -7.539, 18.257], [-6.14, -5.038, 18.248], [-2.006, -2.549, 18.254], [-6.157, -0.049, 18.248], [-6.154, -10.026, 18.258], [-8.229, -6.284, 19.016], [-4.073, -3.797, 19.033], [-8.233, -1.298, 18.999], [-8.24, -11.263, 19.011], [-4.078, -8.78, 19.058], [-8.237, -8.776, 19.69], [-4.074, -6.286, 19.699], [-8.222, -3.793, 19.676], [-4.087, -1.295, 19.67], [-4.077, -11.276, 19.702], [-10.304, -10.034, 20.471], [-6.158, -7.522, 20.494], [-1.991, -5.044, 20.485], [-6.148, -2.541, 20.484], [-2.018, -0.047, 20.473], [-6.16, -0.049, 21.203], [-6.162, -10.02, 21.133], [-10.305, -7.543, 21.149], [-6.142, -5.026, 21.132], [-2.004, -2.547, 21.098], [-8.226, -11.263, 21.973], [-4.08, -8.792, 21.952], [-8.223, -6.287, 21.97], [-4.051, -3.801, 22.011], [-8.255, -1.311, 21.925]]}}], "notes_on_the_results": {"notes": ["in cells 1, 2 and 3 the two interfaces together are rich in the semiconductor's anions, as the search could choose among a face's endings and add atoms; a real contact with fewer to draw on could have another barrier", "at electron barriers under 0.17 eV the Fermi level is inside r²SCAN's own conduction band, whose electrons may hold the barrier up", "in 1 of its 4 cells the two crystals have mixed, so the interface isn't abrupt: the barrier there is that of the mixed layer found, and not of the contact's own crystal and face, and the interface energy includes the heat of that reaction, as far as this thin cell and short search let it go", "the search could add or remove atoms at the chemical potentials given, as if from a reservoir, and the interface energy includes what that gained; had the two crystals been their only source, with pure elements left over or the alloy's proportions shifted, the same cells would give 1.41 J/m², or less if those elements reacted in turn", "along (001) this ordered alloy is a stack of pure planes, and the search tried only three of each face's four endings, so which parent compound's layer meets the contact, and a surplus of up to a plane, may come from that limit or from only a slight preference", "the calculated gap is 0.2 to 0.4 eV narrower than the measured one"]}, "run_times": ["structure search with the learned potential PET-MAD, 7 runs (128 to 211 atoms): 790 to 1,047 s each on 16 vCPUs (AMD EPYC).", "r²SCAN relaxation in our DFT code, 4 runs (191 to 208 atoms): 489 to 795 s each on 60 vCPUs (AMD EPYC).", "r²SCAN single point in our DFT code (191 atoms): 415 s on 60 vCPUs (AMD EPYC).", "r²SCAN single point in our DFT code, 3 runs (193 to 208 atoms): 239 to 396 s each on 60 vCPUs (AMD EPYC, Intel Xeon)."]}